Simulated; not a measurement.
{"formula": "Er2GeI2", "space_group": "P-3m1", "property": "orbital make-up of the electronic states", "method": {"name": "r²SCAN+rVV10, with Löwdin's projections of the states", "program": "our DFT code", "known_error": "In our tests on 61 crystals, our DFT code and VASP agreed within 0.05 eV on a centre and 1 point on a share nine times in ten, but another choice of orbitals often changes a share by 10 to 60% of itself, and typically moves a centre by 0.1 eV, or by 0.3 for an early metal's d and 0.7 for a metal's p."}, "notes": ["Our DFT code projects the states on free atoms' orbitals, made orthogonal by Löwdin's method, and our own script averages over energy, so counts and shares are approximate.", "A shell's centre is the mean energy of the middle 80% of its filled states, over all its element's atoms, and its marks are the means around their 10% and 90% points. Its count includes its share of the bonds, so a formally empty shell has one too.", "Energies are from the valence-band top, and states are counted down to −17 eV. A shell may have gaps between its marks, so its centre is a mean and needn't be a level. Weight in a distant band can pull a mark far out, and the centre too.", "The shares of the highest filled and the lowest empty state are means over any states that are degenerate with them. Those within 0.3 eV can differ, since a flatter band nearby can outweigh that state.", "The rest of the states lies in shells that aren't named, such as most elements' outer s, or in no orbital, as between the atoms. Most metals' empty p shells aren't projected on, so their neighbours' counts and shares take in part of that weight.", "The d shell of Er is wide enough to take in part of the neighbours' states, so its weight in the filled states can be too high.", "These states are calculated without spin–orbit coupling, which would split I 5p.", "The remaining notes are on the crystal's structure and ground state.", "Er is calculated as trivalent, with its 4f electrons held in the core, so their moment and levels are left out. Its PAW file is pslibrary's, regenerated with an added f projector that was set by agreement with VASP.", "With spin–orbit coupling a gap in r²SCAN+rVV10 is usually too narrow, so it needn't be nearer the real one than the gap without.", "The ground state's values with spin–orbit coupling are our DFT code's without it, plus the changes that VASP finds in r²SCAN, since our DFT code can't add it with our PAW files that hold 4f electrons in the core."], "caution": "The crystal's structure or ground state is in some doubt; see the notes after the results.", "structure": {"cell": {"a": 4.164, "c": 10.505}, "sites": [["Er", "2d", "1/3", "2/3", 0.1449], ["Ge", "1a", 0, 0, 0], ["I", "2d", "1/3", "2/3", 0.6663]], "relaxed_in": "r²SCAN+rVV10", "starting_structure": "a calculated one from the Alexandria database"}, "values": {"filled_shells": {"Er 5d": {"electrons_per_atom": 1.9, "centre_eV": null, "lower_mark_eV": null, "upper_mark_eV": -0.6}, "Ge 4s": {"electrons_per_atom": 1.3, "centre_eV": -7.77, "lower_mark_eV": -8.3, "upper_mark_eV": -6.4}, "Ge 4p": {"electrons_per_atom": 3.4, "centre_eV": -1.27, "lower_mark_eV": -3.0, "upper_mark_eV": -0.5}, "I 5p": {"electrons_per_atom": 5.2, "centre_eV": -3.58, "lower_mark_eV": -4.6, "upper_mark_eV": -2.4}}, "shares_within_0.3_eV_of_the_valence_band_top_percent": {"Ge 4p": 46, "Er 5d": 40, "I 5p": 13, "the rest": 1}, "shares_within_0.3_eV_of_the_conduction_band_bottom_percent": {"Er 5d": 89, "I 5p": 5, "Ge 4p": 3, "the rest": 3}, "shares_of_the_highest_filled_state_percent": {"Ge 4p": 45, "Er 5d": 34, "I 5p": 20, "the rest": 1}, "shares_of_the_lowest_empty_state_percent": {"Er 5d": 93, "I 5p": 3, "the rest": 3}}, "ground_state": {"method": "r²SCAN+rVV10", "program": "our DFT code", "energy_above_hull_meV_per_atom": 0, "magnetic_order_without_4f_moments": "none"}, "notes_on_the_results": {"notes": ["Part of Er 5d lies far down, among the s bands, which pull its lower mark down to −8.4 eV, and can pull its centre too, which comes out at −2.64 eV, so neither is given as a value.", "The remaining notes are on the crystal's structure and ground state.", "The ground state's band edges weren't searched for again with spin–orbit coupling, so its gap with that may be too wide.", "In r²SCAN+rVV10, a gap as narrow as this crystal's is often half the real one, or less."]}, "run_times": {"this_property": ["Our DFT code, r²SCAN+rVV10 single point with density of states (5 atoms, 192 k-points, 1,350-point k-mesh for the density of states): 12 s on 16 vCPUs (Intel Xeon)."]}}